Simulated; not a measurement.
{"formula": "ZrS3", "space_group": "P2_1/m", "property": "doping limits", "method": {"name": "r²SCAN+rVV10 supercells of the charged native defects, at one k-point, corrected for their size, and set against HSE06's band edges", "program": "VASP 6.6.1, with our DFT code for the band edges and the permittivity, and pydefect 0.10.1 for the correction", "known_error": "Where two crystals' limits differed by 0.75 eV or more, the one with the lower value had reached the higher measured carrier density in 26 of 26 p-type pairs, mostly against three oxides, and 36 of 47 n-type ones, and in wide gaps the limits can be too hopeful by 0.7 eV or more."}, "notes": ["The limits are from vacancies of Zr and S; the vacancy of a whole S₂ group; interstitial Zr and S; the antisites Zr on S and S on Zr. Net charges are in brackets, with any spin. The elements' usual charges are no guide here, so each is taken with its electrons paired at growing charges of both signs, up to one that is too great for it, and beyond 4 only as far as its ions' full charges lead. Unpaired electrons are tried where one of those states has a level for them. A listed state needn't be the defect's stable one anywhere in the gap, and at a high charge may include carriers that the host traps beside it. A defect that rebuilds its bonds in a way that wasn't calculated may cost less, which would make a limit too hopeful. No group was calculated as an interstitial. The supercell has 48 atoms, and its images lie 9.8 Å apart. There, at one mean-value k-point, away from Γ, VASP relaxed 120 defect structures with PBEsol, and then, with r²SCAN+rVV10, each defect's best at each charge that it held. A relaxation stops, often at its first step in the second functional, once it is predicted to gain under 4 meV more in the first or 8 meV in the second, and that gain is counted. One that runs out of steps may have up to 50 meV left. The size correction (after Kumagai and Oba) uses a static permittivity of 6.0 to 15.4 by axis.", "A limit is the Fermi level at which the first of these native defects costs nothing, and says nothing of whether a dopant dissolves or is shallow.", "The remaining notes are on the crystal's structure and ground state.", "The gap in r²SCAN+rVV10 is typically 20 to 30% too narrow, by our tests."], "values": {"host_band_gap_eV": 1.98, "p_type_limit_above_valence_band_eV": -0.32, "n_type_limit_below_conduction_band_eV": -0.71, "growth_for_these_limits": "the best for each doping"}, "structure": {"cell": {"a": 5.147, "b": 3.637, "c": 9.014, "beta": 97.38}, "sites": [["Zr", "2e", 0.2153, 0.25, 0.3453], ["S", "2e", 0.0274, 0.25, 0.8285], ["S", "2e", 0.626, 0.25, 0.8317], ["S", "2e", 0.7375, 0.25, 0.4456]], "relaxed_in": "r²SCAN+rVV10", "starting_structure": "a calculated one from the Materials Project"}, "ground_state": {"method": "r²SCAN+rVV10", "program": "our DFT code", "energy_above_hull_meV_per_atom": 0, "magnetic_order": "none"}, "notes_on_the_results": {"notes": ["Aligned by the mean electrostatic potential, HSE06's valence-band top lies 0.35 eV below r²SCAN+rVV10's, and its conduction-band bottom 0.19 eV above r²SCAN+rVV10's, whose gap is 1.44 eV with the supercell's settings. The chemical potentials are bounded by the crystal's competing phases, calculated in our DFT code with r²SCAN+rVV10 at 0 K. Any lower form of its own formula is ignored.", "p-type limit: −0.32 eV, counted from the valence-band top into the gap, and so inside the band. Only with the Fermi level there would Zr on S (4+) cost nothing. This is in the growth that favours p-type doping most, with chemical potentials, counted from the elements at 0 K, of −5.76 eV for Zr and 0.00 eV for S, in equilibrium with elemental S.", "In that growth, with the Fermi level at the valence-band top, the formation energies, in the order in which the donors would pin it, are 1.28 eV for Zr on S (4+), 1.10 eV for S on Zr (3+, spin 1/2), 1.51 eV for S on Zr (4+), 1.83 eV for interstitial Zr (4+), 1.39 eV for Zr on S (3+, spin 1/2), 1.50 eV for interstitial Zr (3+, spin 1/2), 1.10 eV for interstitial S (2+), 1.14 eV for the S₂ vacancy (2+), 1.32 eV for S on Zr (2+), 1.41 eV for the S vacancy (2+), 3.36 eV for interstitial S (4+), 1.76 eV for interstitial Zr (2+), 1.86 eV for Zr on S (2+), 0.94 eV for interstitial S (+, spin 1/2), 7.83 eV for Zr on S (6+), 6.77 eV for Zr on S (5+, spin 1/2), 1.47 eV for S on Zr (+, spin 1/2), 2.32 eV for the S vacancy (+, spin 1/2), 2.49 eV for the S₂ vacancy (+, spin 1/2), 2.50 eV for interstitial Zr (+, spin 1/2), 2.74 eV for Zr on S (+, spin 1/2) and 2.76 eV for the Zr vacancy (+, spin 1/2). Where a defect costs more at a greater charge, by these energies it never takes that charge with the Fermi level in the gap. For a lower form of Zr on S (6+) there is only a rough estimate from PBEsol, by which it would pin the Fermi level later. Zr on S (4+) has 5 S at 2.38 to 2.70 Å, where S had 1 S at 2.07 Å, and lies 1.8 Å off the site, and one S atom has moved 0.9 Å towards the defect's site.", "n-type limit: −0.71 eV, counted from the conduction-band bottom into the gap, and so inside the band. Only with the Fermi level there would interstitial Zr (3−, spin 1/2) and S on Zr (6−) cost nothing. This is in the growth that favours n-type doping most, with chemical potentials, counted from the elements at 0 K, of −4.68 eV for Zr and −0.36 eV for S.", "In that growth, with the Fermi level at the conduction-band bottom, the formation energies, in the order in which the acceptors would pin it, are 2.12 eV for interstitial Zr (3−, spin 1/2), 4.24 eV for S on Zr (6−), 1.44 eV for interstitial Zr (2−), 3.10 eV for interstitial Zr (4−), 2.39 eV for Zr on S (3−, spin 1/2), 4.05 eV for S on Zr (5−, spin 1/2), 3.43 eV for Zr on S (4−), 2.69 eV for the Zr vacancy (3−, spin 1/2), 4.60 eV for Zr on S (5−, spin 1/2), 3.76 eV for the Zr vacancy (4−), 4.01 eV for S on Zr (4−), 3.36 eV for S on Zr (3−, spin 1/2), 4.76 eV for interstitial S (4−), 2.53 eV for the Zr vacancy (2−), 4.24 eV for interstitial S (3−, spin 1/2), 2.89 eV for Zr on S (2−), 3.04 eV for S on Zr (2−), 3.49 eV for interstitial S (2−), 1.91 eV for interstitial Zr (−, spin 1/2), 2.35 eV for Zr on S (−, spin 1/2), 3.13 eV for the Zr vacancy (−, spin 1/2) and 3.25 eV for S on Zr (−, spin 1/2). Where a defect costs more at a greater charge, by these energies it never takes that charge with the Fermi level in the gap. Interstitial Zr (3−, spin 1/2) has 6 S at 2.46 to 2.88 Å.", "The Zr vacancy (2+), the S vacancy (4+), the S vacancy (3+), the S₂ vacancy (4+), the S₂ vacancy (3+) and interstitial S (3+) are left out, since each doesn't hold that charge here, and takes electrons from the valence band or from distant atoms. The S vacancy (2−), the S vacancy (−), the S₂ vacancy (2−), the S₂ vacancy (−) and interstitial S (−) are left out, since each doesn't hold that charge here, and gives electrons to the conduction band or to distant atoms. Whether a defect holds a charge was tested only in PBEsol or r²SCAN, so a state that is left out might be held with the Fermi level between r²SCAN's band edge and HSE06's. Both limits lie beyond r²SCAN's own band edges, so such a state could pin the Fermi level sooner. A hole or an electron in a wide orbital that is made of a band's own states is taken to move with that band's edge from r²SCAN to HSE06. The formation energies above include that change, which is 0.35 eV for the Zr vacancy (+, spin 1/2), 0.19 eV for the S₂ vacancy (+, spin 1/2), 0.70 eV for interstitial S (4+), 0.39 eV for interstitial Zr (4−), 0.19 eV for interstitial Zr (3−, spin 1/2), 0.39 eV for Zr on S (2−), 0.39 eV for Zr on S (4−) and 0.58 eV for Zr on S (5−, spin 1/2). Far inside a band, a charge state that wasn't calculated can form first. So may one that the defect doesn't hold at the band's edge. Such a limit can therefore be too hopeful, by up to about 1 eV."]}, "run_times": {"this_property": ["Our DFT code, r²SCAN single point, 2 runs (8 atoms): 8 s (60 k-points) and 21 s (210 k-points) on 4 vCPUs (Intel Xeon).", "Our DFT code, r²SCAN single point with band energies, 4 runs (8 atoms): from 9 s (60 k-points, bands at 125 k-points) to 20 s (120 k-points, bands at 4 k-points) on 4 vCPUs (Intel Xeon), summing to 58 s.", "Our DFT code, HSE06 single point with band energies (8 atoms, 96 k-points, bands at 3 k-points): 46 s on 16 vCPUs (AMD EPYC).", "Our DFT code, r²SCAN DFPT Γ-point phonons, permittivity and Born charges with their ground state (8 atoms, 96 k-points, 96-point k-mesh for the density and further k-points of its own for the field's response): 16 s on 16 vCPUs (AMD EPYC).", "pydefect, finite-size charge corrections, 164 runs: 1 to 4 s each on 4 vCPUs, summing to 5.7 min.", "Its runs, timed or not, include those on the perfect crystal, and any on an element, but not those behind its hull of competing phases."]}}